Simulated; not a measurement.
{"material": "amorphous Al₀.₆Mg₀.₄O₁.₃ on monolayer WS₂", "family": "amorphous insulators on monolayer channels", "design": {"channel": "WS2", "host": "Al", "guest": "Mg", "share": 0.4, "nitrogen": 0}, "what": "one periodic stack of amorphous Al₀.₆Mg₀.₄O₁.₃ and monolayer WS₂, with two interfaces", "formula": "Al36Mg24W12H8O82S24", "method": "A stack is periodic, with one perfect trigonal prismatic sheet of 12 formula units between the two faces of a film of the insulator. The film was melted and quenched alone by the learned potential PET-MAD, with every mass set to 25 u, and four hydrogens on each face, which extra anions balance (two H₂O in an oxide). Restraints kept it within 21 Å, the anions apart, and each hydrogen on an anion near its face. That potential, with D3's dispersion, laid the sheet on the film and set the stack's height. Then r²SCAN+rVV10 relaxed its atoms for up to about eight steps at Γ, and r²SCAN at one other k-point lined up the sheet and the film's middle by the potentials at their atoms. The insulator's edges are medians over 6 cells of the glass alone, which PET-MAD quenched and r²SCAN relaxed. They are from PBE0 with 1/ε∞ of exact exchange, in one snapshot of PET-MAD's zero-point and 300 K vibrations. The sheet is cut from the 2H crystal, as r²SCAN+rVV10 relaxes that. Its edges are the free sheet's in HSE06, each moved as spin–orbit coupling moves r²SCAN's. The code is our DFT code, but for the crystal, the spin–orbit shifts and the glass's ε∞, which are VASP's.", "check_against_measurements": {"summary": "This method failed its check, against 20 barriers for holes by photoemission on MoS₂ and WS₂ of one or more layers. A change of insulator was 1.31 eV off (root mean square), where 0.5 was allowed and predicting no change gives 1.28. The values were 1.0 eV off, and the worst, one each of TiO₂ and ZnO, 2.5 eV. Three changes of channel on silica were 0.95 eV off, against 0.57. Six conduction edges by internal photoemission were from 0.4 eV too low to 1.4 eV too high. These figures are from before hydrogen was tethered to the anions in the melt. The channel's gap, which the barrier for electrons subtracts, is unchecked, as are the density, the permittivity and the bonds.", "properties": {}}, "caveats": ["The barriers rest on the dipoles of the film's faces, which the potential and the assumed amount of hydrogen set, and the standard errors leave that out. The potential feels no long-range field, and nothing keeps a film unpolarised. So a stack's barriers are for the film's middle, between faces whose own can differ by 2 eV. An insulator that is grown on a sheet may meet it quite differently, and its screening of the sheet's gap isn't included.", "A stack has a gap if r²SCAN gives it over 0.3 eV at its one k-point. The others are averaged in, and the mean is unsound if they are the majority.", "By our own rule, a cell is partly crystallised if its cations' strongest Bragg peak is over half a perfect crystal's. Glassy ones have 0.15 to 0.4 of it, and some lie between.", "The hybrid's gaps of these glasses can miss those of real films by about 2 eV either way. Silica's is 9.9 eV against a measured 8.9 (Afanas'ev and Stesmans, 2000).", "The quick quench leaves defects in some films, such as molecules of water, or silicon with under four anions."], "against_photoemission": "This very pair wasn't compared. In the check's Al₂O₃ on monolayer WS₂, the barrier for holes is 0.32 eV above one group's measured value. This design may miss by another amount.", "this_stack": {"electron_barrier_ev": 2.794, "hole_barrier_ev": 1.969, "r2scan_gap_at_one_k_point_ev": 1.994}, "mean_of_all_stacks": {"electron_barrier_ev": 2.429, "hole_barrier_ev": 2.337, "percent_with_a_gap": 100.0}, "partly_crystallised": false, "strongest_bragg_peak_of_the_cations": 0.189, "closest_pair_across_without_hydrogen": {"atoms": "S–Mg", "angstrom": 2.82}, "hydrogens_on_no_anion": 0, "oxygens_with_two_or_more_hydrogens": 0, "quench_ps": 15.0, "structure_from_learned_potential": {"lattice_angstrom": [[10.97, 0.0, 0.0], [-5.485, 9.5, 0.0], [0.0, 0.0, 24.843]], "sites_fractional": [["W", 0.1691, 0.6412, 0.0642], ["S", 0.835, 0.3078, 0.0005], ["S", 0.8361, 0.3068, 0.1251], ["W", 0.3345, 0.9742, 0.0645], ["S", 0.0019, 0.6408, 0.0021], ["S", 0.0011, 0.6401, 0.1272], ["W", 0.1678, 0.1402, 0.0642], ["S", 0.8352, 0.8065, 0.0016], ["S", 0.8344, 0.8072, 0.1273], ["W", 0.3353, 0.4749, 0.0634], ["S", 0.0023, 0.1408, 0.0012], ["S", 0.0019, 0.1414, 0.1272], ["W", 0.5021, 0.8075, 0.0637], ["S", 0.1689, 0.4751, 0.0006], ["S", 0.169, 0.475, 0.1264], ["W", 0.5, 0.3064, 0.0636], ["S", 0.1678, 0.9734, 0.0015], ["S", 0.1681, 0.9742, 0.1278], ["W", 0.6669, 0.6405, 0.0642], ["S", 0.3341, 0.3066, 0.0005], ["S", 0.334, 0.3079, 0.1264], ["W", 0.8362, 0.9744, 0.0642], ["S", 0.5021, 0.6412, 0.0006], ["S", 0.5007, 0.6413, 0.1269], ["W", 0.6681, 0.1405, 0.0632], ["S", 0.3358, 0.8085, 0.0015], ["S", 0.3356, 0.8078, 0.1269], ["W", 0.8345, 0.4737, 0.064], ["S", 0.4998, 0.1409, 0.0015], ["S", 0.5034, 0.1416, 0.1267], ["W", 0.0017, 0.8074, 0.0649], ["S", 0.6674, 0.4737, 0.0011], ["S", 0.6663, 0.4723, 0.1263], ["W", 0.0033, 0.3078, 0.0635], ["S", 0.6712, 0.9742, 0.0013], ["S", 0.6687, 0.9752, 0.1267], ["O", 0.3536, 0.8592, 0.2576], ["O", 0.5864, 0.8748, 0.8585], ["O", 0.1157, 0.6262, 0.5605], ["O", 0.0024, 0.9923, 0.4998], ["Al", 0.858, 0.8213, 0.8758], ["O", 0.9259, 0.8729, 0.7116], ["Al", 0.2586, 0.6822, 0.6053], ["O", 0.2545, 0.2464, 0.4896], ["Mg", 0.9926, 0.1388, 0.8252], ["O", 0.7506, 0.5626, 0.7723], ["O", 0.4883, 0.8427, 0.361], ["O", 0.4383, 0.4518, 0.2464], ["O", 0.6319, 0.5548, 0.5156], ["Al", 0.1168, 0.7442, 0.8463], ["Al", 0.4935, 0.1058, 0.4741], ["Al", 0.1007, 0.4631, 0.31], ["Al", 0.1123, 0.6192, 0.4876], ["O", 0.2513, 0.4256, 0.4081], ["Al", 0.7977, 0.747, 0.7581], ["O", 0.4167, 0.1183, 0.8115], ["Al", 0.6746, 0.7249, 0.4903], ["O", 0.9965, 0.2941, 0.3455], ["O", 0.388, 0.0612, 0.5913], ["O", 0.0768, 0.114, 0.2977], ["O", 0.2612, 0.8717, 0.3815], ["O", 0.2859, 0.8521, 0.8755], ["Al", 0.9371, 0.9788, 0.4309], ["O", 0.4774, 0.3923, 0.833], ["O", 0.1172, 0.0137, 0.601], ["O", 0.2905, 0.7045, 0.4691], ["Mg", 0.5569, 0.3591, 0.224], ["O", 0.5958, 0.2969, 0.7148], ["Mg", 0.0935, 0.9501, 0.7677], ["Al", 0.5651, 0.7178, 0.835], ["Al", 0.1715, 0.8916, 0.4373], ["Al", 0.7713, 0.4329, 0.7299], ["O", 0.9204, 0.5471, 0.6933], ["O", 0.7851, 0.0834, 0.2804], ["O", 0.2151, 0.5702, 0.746], ["Al", 0.0744, 0.1745, 0.503], ["O", 0.4971, 0.3711, 0.4239], ["O", 0.7166, 0.541, 0.2522], ["O", 0.3083, 0.0242, 0.4778], ["O", 0.2539, 0.5195, 0.6106], ["Mg", 0.2336, 0.9501, 0.6439], ["Al", 0.3491, 0.0183, 0.2639], ["O", 0.7767, 0.5174, 0.4319], ["Mg", 0.8505, 0.1651, 0.6105], ["Al", 0.4404, 0.9715, 0.368], ["O", 0.9978, 0.18, 0.4421], ["O", 0.2692, 0.6195, 0.3223], ["O", 0.0075, 0.5393, 0.2784], ["O", 0.8222, 0.3308, 0.7693], ["Mg", 0.9287, 0.8697, 0.5644], ["O", 0.7495, 0.3701, 0.3397], ["O", 0.6026, 0.271, 0.5047], ["O", 0.3845, 0.6053, 0.8269], ["O", 0.732, 0.8297, 0.5462], ["O", 0.0958, 0.3466, 0.8102], ["Mg", 0.1313, 0.7435, 0.3186], ["Al", 0.4983, 0.995, 0.5766], ["O", 0.6522, 0.6506, 0.3548], ["Al", 0.6716, 0.5662, 0.5881], ["O", 0.3065, 0.2082, 0.3598], ["Al", 0.9337, 0.1211, 0.323], ["O", 0.6266, 0.3979, 0.609], ["Al", 0.4498, 0.7972, 0.5011], ["Mg", 0.9137, 0.3849, 0.8394], ["Al", 0.3749, 0.4691, 0.6351], ["O", 0.077, 0.9624, 0.4], ["O", 0.1516, 0.38, 0.2564], ["Mg", 0.5176, 0.2592, 0.3656], ["O", 0.6571, 0.1103, 0.6016], ["Mg", 0.943, 0.5677, 0.6153], ["Al", 0.884, 0.4964, 0.3846], ["O", 0.6228, 0.7225, 0.7662], ["Al", 0.0643, 0.3608, 0.4182], ["Al", 0.7265, 0.0216, 0.8888], ["Mg", 0.6973, 0.1935, 0.2995], ["Mg", 0.7033, 0.2951, 0.5747], ["O", 0.5497, 0.6081, 0.6213], ["O", 0.5306, 0.7268, 0.462], ["O", 0.5425, 0.1177, 0.4084], ["Al", 0.6251, 0.4244, 0.4729], ["O", 0.0861, 0.571, 0.8512], ["O", 0.5998, 0.081, 0.9041], ["Mg", 0.419, 0.6031, 0.7462], ["O", 0.793, 0.9802, 0.6441], ["Mg", 0.2775, 0.1125, 0.5409], ["Mg", 0.4727, 0.9804, 0.8403], ["O", 0.759, 0.4373, 0.8701], ["O", 0.6829, 0.6657, 0.8682], ["Mg", 0.6605, 0.8316, 0.3538], ["O", 0.2116, 0.7633, 0.6547], ["Mg", 0.4654, 0.2482, 0.6489], ["O", 0.18, 0.9375, 0.2929], ["Al", 0.3464, 0.2255, 0.8195], ["O", 0.0457, 0.5073, 0.3893], ["Al", 0.2027, 0.5293, 0.8161], ["O", 0.8468, 0.9862, 0.3707], ["Mg", 0.1484, 0.3549, 0.7294], ["Al", 0.7924, 0.6663, 0.3913], ["Al", 0.6573, 0.5031, 0.8354], ["O", 0.8544, 0.6769, 0.5925], ["Al", 0.7607, 0.1495, 0.7782], ["O", 0.8664, 0.0815, 0.7575], ["Al", 0.4186, 0.7667, 0.2926], ["O", 0.0433, 0.2186, 0.5689], ["O", 0.3781, 0.1812, 0.2377], ["O", 0.5796, 0.0472, 0.7671], ["O", 0.8077, 0.7894, 0.4404], ["O", 0.3466, 0.4374, 0.7042], ["Al", 0.8288, 0.494, 0.2815], ["O", 0.3201, 0.2926, 0.6123], ["O", 0.5244, 0.981, 0.5059], ["O", 0.8263, 0.1734, 0.848], ["O", 0.0571, 0.1842, 0.6797], ["O", 0.8971, 0.3661, 0.597], ["Al", 0.1372, 0.1778, 0.6198], ["O", 0.9139, 0.6503, 0.3471], ["Mg", 0.2593, 0.2692, 0.2679], ["Mg", 0.1125, 0.6659, 0.7216], ["Al", 0.4842, 0.1309, 0.7451], ["Mg", 0.6366, 0.8167, 0.6109], ["Al", 0.3161, 0.31, 0.4222], ["O", 0.0534, 0.7297, 0.4643], ["O", 0.0548, 0.4326, 0.4843], ["O", 0.3378, 0.0774, 0.7021], ["O", 0.7274, 0.3178, 0.238], ["O", 0.1264, 0.7946, 0.7803], ["O", 0.91, 0.8558, 0.81], ["Mg", 0.6085, 0.6192, 0.2793], ["O", 0.1682, 0.1332, 0.8077], ["Al", 0.1568, 0.0441, 0.3388], ["O", 0.8605, 0.9756, 0.8958], ["Mg", 0.0747, 0.4182, 0.5627], ["O", 0.4364, 0.8038, 0.5791], ["O", 0.5768, 0.7768, 0.2746], ["O", 0.4932, 0.0949, 0.3123], ["Mg", 0.348, 0.6387, 0.4029], ["Al", 0.9025, 0.0185, 0.6986], ["O", 0.9887, 0.7648, 0.8911], ["H", 0.1564, 0.4218, 0.2219], ["H", 0.4032, 0.4949, 0.2218], ["H", 0.7259, 0.988, 0.2666], ["H", 0.7754, 0.3085, 0.2071], ["H", 0.7565, 0.4479, 0.9085], ["H", 0.9925, 0.7321, 0.9271], ["H", 0.3016, 0.8273, 0.9111], ["H", 0.6374, 0.1811, 0.9052]]}, "structure_after_r2scan": {"lattice_angstrom": [[10.97, 0.0, 0.0], [-5.485, 9.5, 0.0], [0.0, 0.0, 24.843]], "sites_fractional": [["W", 0.1725, 0.6178, 0.0671], ["S", 0.839, 0.2833, 0.0045], ["S", 0.8396, 0.2834, 0.1301], ["W", 0.3384, 0.95, 0.0682], ["S", 0.0051, 0.6175, 0.0046], ["S", 0.0058, 0.6166, 0.131], ["W", 0.1723, 0.1176, 0.068], ["S", 0.8403, 0.7853, 0.0048], ["S", 0.8378, 0.7831, 0.1312], ["W", 0.34, 0.452, 0.0657], ["S", 0.0065, 0.1178, 0.005], ["S", 0.0064, 0.1181, 0.1317], ["W", 0.5059, 0.7839, 0.0673], ["S", 0.1713, 0.4506, 0.0035], ["S", 0.1749, 0.4523, 0.1297], ["W", 0.5039, 0.2827, 0.0667], ["S", 0.1722, 0.9507, 0.005], ["S", 0.1724, 0.9509, 0.1317], ["W", 0.6719, 0.618, 0.0668], ["S", 0.3375, 0.2824, 0.0033], ["S", 0.3391, 0.2872, 0.1295], ["W", 0.8399, 0.9514, 0.0682], ["S", 0.507, 0.6192, 0.003], ["S", 0.5051, 0.6171, 0.1299], ["W", 0.6712, 0.1164, 0.0676], ["S", 0.3394, 0.7847, 0.0044], ["S", 0.3391, 0.7827, 0.1308], ["W", 0.8388, 0.4504, 0.0675], ["S", 0.5037, 0.1157, 0.0047], ["S", 0.5048, 0.1171, 0.1309], ["W", 0.0056, 0.7839, 0.0683], ["S", 0.672, 0.4502, 0.0038], ["S", 0.6704, 0.4507, 0.1293], ["W", 0.0069, 0.2841, 0.0677], ["S", 0.6738, 0.9508, 0.0051], ["S", 0.6713, 0.9499, 0.1313], ["O", 0.345, 0.8756, 0.2482], ["O", 0.6124, 0.8835, 0.8511], ["O", 0.0889, 0.6144, 0.5637], ["O", 0.9833, 0.997, 0.5018], ["Al", 0.8839, 0.8329, 0.8753], ["O", 0.9689, 0.8925, 0.7118], ["Al", 0.241, 0.681, 0.6047], ["O", 0.2511, 0.2596, 0.4866], ["Mg", 0.0228, 0.1514, 0.8131], ["O", 0.7935, 0.5837, 0.7743], ["O", 0.4704, 0.8422, 0.3513], ["O", 0.4088, 0.4445, 0.2533], ["O", 0.6154, 0.5582, 0.5169], ["Al", 0.1426, 0.7532, 0.8437], ["Al", 0.4785, 0.1031, 0.4741], ["Al", 0.0678, 0.4597, 0.308], ["Al", 0.0942, 0.6207, 0.4906], ["O", 0.2307, 0.4343, 0.4024], ["Al", 0.8397, 0.7694, 0.7586], ["O", 0.4392, 0.1244, 0.8126], ["Al", 0.6677, 0.7311, 0.4919], ["O", 0.9607, 0.2907, 0.3464], ["O", 0.4221, 0.0904, 0.5906], ["O", 0.0473, 0.1082, 0.303], ["O", 0.2471, 0.861, 0.3857], ["O", 0.3123, 0.8593, 0.8736], ["Al", 0.9225, 0.9793, 0.4334], ["O", 0.5138, 0.4038, 0.8336], ["O", 0.1407, 0.0392, 0.5968], ["O", 0.271, 0.6939, 0.469], ["Mg", 0.5255, 0.3583, 0.2278], ["O", 0.6138, 0.318, 0.7203], ["Mg", 0.1467, 0.9788, 0.7635], ["Al", 0.5945, 0.726, 0.8293], ["Al", 0.1587, 0.8946, 0.4404], ["Al", 0.7968, 0.4468, 0.7312], ["O", 0.9396, 0.5517, 0.6897], ["O", 0.7596, 0.0763, 0.2827], ["O", 0.2493, 0.5886, 0.7383], ["Al", 0.072, 0.1791, 0.5014], ["O", 0.4839, 0.3815, 0.4215], ["O", 0.69, 0.5392, 0.252], ["O", 0.2955, 0.0274, 0.4806], ["O", 0.2335, 0.5178, 0.6167], ["Mg", 0.2581, 0.9832, 0.642], ["Al", 0.3276, 0.0211, 0.2634], ["O", 0.7606, 0.517, 0.4324], ["Mg", 0.8408, 0.1537, 0.6026], ["Al", 0.4226, 0.9697, 0.3661], ["O", 0.9951, 0.187, 0.4409], ["O", 0.2314, 0.6318, 0.3129], ["O", 0.9724, 0.5291, 0.2749], ["O", 0.8445, 0.338, 0.7672], ["Mg", 0.9239, 0.8907, 0.5717], ["O", 0.7268, 0.3692, 0.3403], ["O", 0.5675, 0.2698, 0.507], ["O", 0.415, 0.6114, 0.819], ["O", 0.722, 0.8317, 0.5476], ["O", 0.1199, 0.361, 0.8011], ["Mg", 0.1029, 0.7374, 0.3183], ["Al", 0.4846, 0.9771, 0.5753], ["O", 0.6388, 0.6636, 0.3547], ["Al", 0.6667, 0.5884, 0.5889], ["O", 0.2871, 0.2134, 0.3586], ["Al", 0.9028, 0.1139, 0.3282], ["O", 0.6261, 0.4231, 0.6158], ["Al", 0.434, 0.7944, 0.4969], ["Mg", 0.9484, 0.3911, 0.8347], ["Al", 0.3752, 0.4887, 0.6286], ["O", 0.0635, 0.963, 0.4024], ["O", 0.1233, 0.3732, 0.259], ["Mg", 0.4982, 0.2594, 0.366], ["O", 0.6404, 0.0415, 0.6079], ["Mg", 0.9052, 0.5523, 0.6129], ["Al", 0.8664, 0.4958, 0.3842], ["O", 0.6593, 0.734, 0.7615], ["Al", 0.044, 0.3608, 0.4168], ["Al", 0.7531, 0.0246, 0.8838], ["Mg", 0.675, 0.1896, 0.301], ["Mg", 0.6452, 0.2719, 0.5837], ["O", 0.5464, 0.6358, 0.6215], ["O", 0.539, 0.7527, 0.4581], ["O", 0.5259, 0.1149, 0.408], ["Al", 0.6065, 0.4277, 0.4728], ["O", 0.1181, 0.5821, 0.8459], ["O", 0.633, 0.0853, 0.9043], ["Mg", 0.4574, 0.615, 0.7379], ["O", 0.8496, 0.9895, 0.6334], ["Mg", 0.3145, 0.1598, 0.5416], ["Mg", 0.5, 0.9892, 0.8389], ["O", 0.7936, 0.4468, 0.8691], ["O", 0.7119, 0.6772, 0.8653], ["Mg", 0.6261, 0.8216, 0.3836], ["O", 0.2345, 0.7937, 0.6522], ["Mg", 0.4671, 0.317, 0.67], ["O", 0.1636, 0.9364, 0.297], ["Al", 0.3783, 0.2396, 0.8214], ["O", 0.0362, 0.5168, 0.3845], ["Al", 0.2343, 0.5437, 0.8083], ["O", 0.8175, 0.9862, 0.3784], ["Mg", 0.1765, 0.377, 0.7214], ["Al", 0.7745, 0.6666, 0.3905], ["Al", 0.6934, 0.516, 0.8356], ["O", 0.8487, 0.6904, 0.5938], ["Al", 0.7825, 0.1562, 0.7731], ["O", 0.8837, 0.088, 0.7485], ["Al", 0.3934, 0.7676, 0.2828], ["O", 0.0418, 0.2308, 0.5666], ["O", 0.3475, 0.1786, 0.2372], ["O", 0.6005, 0.0594, 0.7629], ["O", 0.7959, 0.7879, 0.441], ["O", 0.3793, 0.4404, 0.6978], ["Al", 0.7979, 0.4869, 0.2807], ["O", 0.3291, 0.3174, 0.6035], ["O", 0.5155, 0.9812, 0.5043], ["O", 0.8561, 0.173, 0.8422], ["O", 0.0922, 0.2013, 0.6791], ["O", 0.8508, 0.3394, 0.5926], ["Al", 0.1477, 0.1969, 0.614], ["O", 0.8941, 0.649, 0.3469], ["Mg", 0.2322, 0.2681, 0.2735], ["Mg", 0.1347, 0.6818, 0.7169], ["Al", 0.5041, 0.1441, 0.745], ["Mg", 0.6492, 0.8556, 0.6124], ["Al", 0.3026, 0.3244, 0.4187], ["O", 0.0411, 0.7333, 0.4673], ["O", 0.0269, 0.4344, 0.4815], ["O", 0.3481, 0.1014, 0.7069], ["O", 0.6936, 0.3093, 0.2387], ["O", 0.1499, 0.8062, 0.7783], ["O", 0.9418, 0.8889, 0.811], ["Mg", 0.5907, 0.6266, 0.2808], ["O", 0.2022, 0.1525, 0.808], ["Al", 0.1368, 0.0445, 0.341], ["O", 0.8677, 0.967, 0.9053], ["Mg", 0.0407, 0.4115, 0.561], ["O", 0.4049, 0.7879, 0.5703], ["O", 0.5151, 0.7364, 0.253], ["O", 0.4688, 0.0974, 0.3128], ["Mg", 0.2731, 0.6417, 0.3924], ["Al", 0.9406, 0.0322, 0.6934], ["O", 0.011, 0.7689, 0.8884], ["H", 0.1575, 0.4313, 0.2273], ["H", 0.3918, 0.518, 0.2401], ["H", 0.7004, 0.9807, 0.2697], ["H", 0.7439, 0.2995, 0.2087], ["H", 0.78, 0.4394, 0.9076], ["H", 0.0008, 0.7191, 0.9219], ["H", 0.3275, 0.8218, 0.9065], ["H", 0.6705, 0.1851, 0.9072]]}, "definitions": "The barrier for holes is the channel's valence edge less the insulator's, and that for electrons is the insulator's conduction edge less the channel's. By our own rule, the glass's valence edge passes over one filled level for every 20 anions, which in oxides usually puts it 0.2 to 0.7 eV under the highest, and with nitrogen can put it further. Its conduction edge passes over up to as many empty levels that are spread over fewer than ten atoms.", "run_times": ["r²SCAN and HSE06 on the channel in our DFT code, 2 runs (3 to 12 atoms): 22 to 28 s each on 16 vCPUs (AMD EPYC, Intel Xeon).", "melt, quench and vibrations of the glass with PET-MAD, 6 runs (131 atoms): 1,795 to 3,274 s each on 4 vCPUs (AMD EPYC, Intel Xeon).", "r²SCAN relaxation of the glass in our DFT code, 6 runs (131 atoms): 74 to 202 s each on 16 vCPUs (AMD EPYC, Intel Xeon).", "levels of the glass in our DFT code, once with HSE06 and twice with dielectric-dependent PBE0, 6 runs (131 atoms): 227 to 406 s each on 16 vCPUs (AMD EPYC).", "melt and quench of the film with PET-MAD, 16 runs (150 atoms): 1,201 to 4,047 s each on 4 vCPUs (AMD EPYC, Intel Xeon).", "relaxation of the sheet on the film with PET-MAD and D3, 16 runs (186 atoms): 597 to 1,230 s each on 4 vCPUs (AMD EPYC).", "r²SCAN+rVV10 relaxation of the stack in our DFT code, 16 runs (186 atoms): 49 to 216 s each on 16 vCPUs (AMD EPYC, Intel Xeon)."]}